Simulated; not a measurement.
{"what": "the F 1s, Si 2p and O 1s XPS lines at a defect", "defect": "a dangling bond on Si, backed by three O", "passivant": "F", "place": "3.6 Å into the amorphous SiO₂ from interface 2, Si(001) under SiO₂", "stack": "SiO₂ on Si(001) (model 3)", "series": ["XPS lines: F on the dangling bonds in a stack of SiO₂ on Si(001) (model 3)"], "model": "The clean cell has 208 atoms and is 10.9 × 10.9 Å in the plane. It repeats 18 Å of Si and 12 Å of amorphous SiO₂, with no vacuum. In the plane the Si has r²SCAN's lattice constant (a = 5.444 Å). The film is one small, fully bonded network of about 2.2 g/cm³, which stands in for the glass. The channel's atoms with one, two and three bonds to O number 2, 5 and 2 at interface 1, and 2, 5 and 0 at interface 2. The cell is one of 48 networks that were annealed by switching bonds under a model of springs, with six H atoms on chosen sorts of site. The learned potential PET-MAD relaxed the lowest, and r²SCAN chose among eight for a low energy, a clean gap, a small field in the channel and a usual density. The cell was aged until 47 anneals and pushes with PET-MAD proposed nothing that r²SCAN put 0.01 eV lower. r²SCAN then relaxed its atoms and its period. A real interface has many local structures, and this is only one. The disorder of so small a cell leaves a built-in field of about 0.5 V/nm in the film, in HSE06, which shifts its levels with depth.", "method": "XPS binding energies by ΔSCF in VASP 6.6.1, with plane waves to 420 eV and PAW potentials, in the screened hybrid HSE06, the meta-GGA r²SCAN and the GGA PBEsol, each self-consistent. A binding energy is the total energy with one core electron taken from one atom, less the ground state's, with the atoms held. The valence electrons relax about the hole. The hole is spherical and has no spin, and the other core electrons are frozen, so there are no multiplets, spin–orbit splittings, satellites or widths. The structures were relaxed beforehand in our DFT code's HSE06. The runs have the one k-point (¼, ¼, ¼). The electron leaves the cell, and the hole's periodic images are removed by this study's own solution of Komsa and Pasquarello's model, with the layers' calculated optical permittivities. That leaves a lone hole at its nearest interface, with the thick layer on each side going on for ever, and with any layer of under 8.5 Å between them as it is. No layer has free carriers. The defect has the lowest form that a search found near its site, from starts that were built by rule or proposed by learned potentials. It's named as it was built, and its bonds show what it became. Only a few of the added and near atoms have a hole. Most near ones were picked for a bond to an added atom or for the largest change of their potential in our DFT code, so they aren't typical. Each charge has the spin that a search for lower electronic states found in our DFT code, and keeps it with the hole. Of the charges that stayed at the defect, those given are up to three that HSE06 has lowest as the Fermi level crosses the gap of Si, with the one at its top, and the neutral one of a bare O vacancy. None under −4 was tried, and those over +4 only for some impurities and added protons. The defect's own images are removed by that model too, with static permittivities, and its cell is lined up with the clean stack at the far atoms. The PAW files are F, H, O and Si_GW. VASP's warning from BRMIX comes once, as a charged cell's run starts from neutral atoms' densities, and is harmless there. Where mixing didn't settle, a run went on by direct minimisation, and any error from FEXCP is that first try's.", "known_errors": "Against measurements, this study's HSE06 values (r²SCAN's at metals) were off on average by 0.32 eV (28.4%) in 55 shifts of atoms at interfaces or defects (with the right sign in 50 of the 51 of 0.3 eV or more), 0.33 eV (12.1%) in 16 shifts between layers (with the right sign in 16 of the 16 of 0.3 eV or more) and 0.42 eV (42% of a typical shift of 1 eV) in 38 lines counted from another element's or from a metal's Fermi level. Our marks are 25% with nine right signs in ten for each of the first two groups, and 0.5 eV for the third. By those, the first misses. Without GeO₂'s values, whose miss led us to change Ge's PAW file, the first group was 0.29 eV (26.6%) off, and the first misses. 49 more measured values have no calculated one. A measured peak's assignment to a bonding is itself often inferred, and some were measured on another shell, as Ga's and Ge's 3d. Of the shifts in the first two groups, Si's 36 were 0.20 eV (10.8%) off; O's 12 were 0.50 eV (32.1%) off. As a test of the frozen core, HSE06's shifts between gas molecules were set against all-electron ΔSCF in PySCF: F 1s was, on average over 9 shifts, 0.05 eV (3%) off, mostly too large; Si 2p was, on average over 5 shifts, 0.26 eV (12%) too large; O 1s was, on average over 15 shifts, 0.02 eV (1%) off. In r²SCAN, a cell of twice the area moved six shifts in three clean stacks by up to 0.04 eV (4% of a shift of 1 eV), and a 4 × 4 mesh of k-points by up to 0.01. A shift between two layers includes this model's interface dipole. Its error can only be judged from the band offsets, which have the functional's own error too. In our DFT code's HSE06 its barrier for holes from Si into amorphous SiO₂, as a mean over its interfaces, is 0.69 eV (15%) under the median of 4 laboratories' measurements. Over this study's defects the size checks average 0.02, 0.03 and 0.07 eV at charges 0, ±1 and ±2 (about 9, 3 and 6% of the initial-state changes), though far-reaching forms have none. At ±3 and ±4, where few have one, the correction for the defect's images averages 0.4 eV (25%). No higher charge has one, so those are the least sure. ", "conventions": "A shift is positive where the binding energy is higher, and counts from a layer's mean line in the clean stack: Si 2p from that of the Si and O 1s from that of the amorphous SiO₂. A mean line is that of the layer's regular inner atoms, with their mean initial state and the mean screening of up to three of them. A shift's initial-state part is that of the core's Kohn–Sham level in the ground state, and its final-state part is the rest, which comes from how the hole is screened. Each binding energy is calculated as a difference from the same line in a gas, and put on an absolute scale by the measured F 1s at 694.23 eV in HF (as given in Huang, J. Chem. Theory Comput., 20, 7990, 2024), Si 2p at 107.3 eV in SiH₄ (as given in Ozaki, arXiv:1607.05544, 2016) and O 1s at 539.9 eV in H₂O (as given in Huang, J. Chem. Theory Comput., 20, 7990, 2024). A shift uses no measured value. The valence edge of Si is its bulk's, at the layer's middle in the clean stack, in each functional's own bands, and a crystal's includes spin–orbit coupling. Its distance from this cell's last filled level is our DFT code's, with r²SCAN's for PBEsol. A measurement from the Fermi level is higher by that level's height over the edge. An IAO charge is an atom's charge in our DFT code's intrinsic atomic orbitals, in HSE06, without the hole. Atoms keep their numbers in the clean stack. A depth counts from the plane that divides two layers, which an interface's own atoms can lie on either side of. Both interfaces are Si(001) under SiO₂. Added atoms follow the last. A change is an atom's binding energy with the defect, less its own in the clean stack. Places in Å count from the defect's centre, with z across the layers.", "mean_lines_of_the_clean_stack": [{"line": "Si 2p", "layer": "Si", "inner_atoms": 72, "of_which_a_hole_counts_in_the_mean": 1, "shift_eV": "the zero", "Si 2p binding energy from the valence edge of Si, eV": {"HSE06": 99.15, "r²SCAN": 99.28, "PBEsol": 99.6}, "standard_deviation_of_their_initial_state_shifts_in_PBEsol_eV": 0.08, "slope_of_the_layer's_initial_state_shifts_along_z_in_PBEsol_eV_per_nm": -0.02, "part of the line that is screening by the other layers, in the continuum model, eV": 0.02}, {"line": "Si 2p", "layer": "amorphous SiO₂", "inner_atoms": 17, "of_which_a_hole_counts_in_the_mean": 3, "shift_eV": {"HSE06": 4.18, "r²SCAN": 4.29, "PBEsol": 3.9}, "Si 2p binding energy from the valence edge of Si, eV": {"HSE06": 103.33, "r²SCAN": 103.57, "PBEsol": 103.5}, "standard_deviation_of_their_initial_state_shifts_in_PBEsol_eV": 0.23, "slope_of_the_layer's_initial_state_shifts_along_z_in_PBEsol_eV_per_nm": 0.71, "part of the line that is screening by the other layers, in the continuum model, eV": -0.23}, {"line": "O 1s", "layer": "amorphous SiO₂", "inner_atoms": 27, "of_which_a_hole_counts_in_the_mean": 3, "shift_eV": "the zero", "O 1s binding energy from the valence edge of Si, eV": {"HSE06": 532.31, "r²SCAN": 532.62, "PBEsol": 532.79}, "standard_deviation_of_their_initial_state_shifts_in_PBEsol_eV": 0.16, "slope_of_the_layer's_initial_state_shifts_along_z_in_PBEsol_eV_per_nm": 0.71, "part of the line that is screening by the other layers, in the continuum model, eV": -0.23}], "the_same_atoms_in_the_clean_stack": [{"atom": "Si112", "place": "3.6 Å into the amorphous SiO₂ from interface 2", "bonds_angstrom": {"H113": 1.466, "O195": 1.614, "O199": 1.62, "O151": 1.637}, "iao_charge": 1.59, "Si 2p shift, eV": {"HSE06": 3.64, "r²SCAN": 3.75, "PBEsol": 3.4}, "parts_of_PBEsol's_shift_eV": {"initial_state": 1.11, "final_state": 2.29}}, {"atom": "O151", "place": "3.0 Å into the amorphous SiO₂ from interface 2", "bonds_angstrom": {"Si130": 1.619, "Si112": 1.637}, "bond_angles_degrees": [133], "iao_charge": -0.92, "O 1s shift, eV": {"HSE06": -0.2, "r²SCAN": -0.19, "PBEsol": -0.18}, "parts_of_PBEsol's_shift_eV": {"initial_state": -0.02, "final_state": -0.16}}], "with_the_defect": [{"charge": "0", "net_spin_moment_mu_B": 0, "Fermi levels at which our DFT code's HSE06 has it lowest of the charges that stayed at the defect, in eV over the valence edge of Si where that layer comes nearest, in a gap of 1.13 eV": [0.0, 1.13], "place": "3.9 Å into the amorphous SiO₂ from interface 2", "new_bonds_angstrom": {"Si112–F209": 1.58}, "atoms_with_a_hole": [{"atom": "F209", "which": "added", "place": "4.1 Å into the amorphous SiO₂ from interface 2", "bonds_angstrom": {"Si112": 1.576}, "iao_charge": -0.55, "F 1s binding energy from the valence edge of Si, eV": {"HSE06": 686.39, "r²SCAN": 686.73, "PBEsol": 686.82}}, {"atom": "Si112", "which": "bonded to the added F", "place": "3.6 Å into the amorphous SiO₂ from interface 2", "bonds_angstrom": {"F209": 1.576, "O195": 1.6, "O199": 1.606, "O151": 1.622}, "iao_charge": 1.92, "Si 2p shift, eV": {"HSE06": 4.54, "r²SCAN": 4.64, "PBEsol": 4.22}, "parts_of_PBEsol's_shift_eV": {"initial_state": 1.74, "final_state": 2.48}, "change_eV": {"HSE06": 0.9, "r²SCAN": 0.89, "PBEsol": 0.82}, "parts_of_PBEsol's_change_eV": {"initial_state": 0.63, "final_state": 0.19}}, {"atom": "O151", "which": "2.0 Å from the defect's centre", "place": "3.0 Å into the amorphous SiO₂ from interface 2", "bonds_angstrom": {"Si112": 1.622, "Si130": 1.624}, "bond_angles_degrees": [135], "iao_charge": -0.92, "O 1s shift, eV": {"HSE06": 0.08, "r²SCAN": 0.07, "PBEsol": 0.08}, "parts_of_PBEsol's_shift_eV": {"initial_state": 0.13, "final_state": -0.05}, "change_eV": {"HSE06": 0.28, "r²SCAN": 0.27, "PBEsol": 0.26}, "parts_of_PBEsol's_change_eV": {"initial_state": 0.15, "final_state": 0.11}}], "near_atoms_angstrom": {"Si112": [-0.37, -0.63, 0.29], "F209": [0.37, 0.63, -0.3], "O199": [-1.41, -0.09, 1.4], "O195": [-1.13, -1.38, -0.9], "O151": [0.75, -1.64, 0.89], "Si130": [2.05, -2.39, 0.27], "O143": [2.95, -1.23, -0.42], "Si129": [-2.36, 0.73, 2.42], "Si121": [-1.82, -1.96, -2.22], "O178": [0.63, 3.48, 1.2], "O164": [1.57, -3.48, -0.81], "O145": [-1.71, -0.87, -3.4], "O162": [-1.73, 3.54, 0.02], "O202": [2.89, 2.3, 1.61], "O189": [-3.03, 2.03, 1.71], "O154": [-1.51, 1.2, 3.71], "Si142": [-0.46, 4.42, 0.47], "O176": [-3.35, -2.28, -1.89], "O160": [-1.11, -3.33, 3.15]}, "PBEsol's initial-state changes of the near atoms' lines, with no hole, eV": {"Si112 2p": 0.63, "O199 1s": 0.14, "O195 1s": 0.14, "O151 1s": 0.15, "Si130 2p": 0.05, "O143 1s": -0.01, "Si129 2p": 0.06, "Si121 2p": 0.06, "O178 1s": -0.06, "O164 1s": 0.02, "O145 1s": 0.02, "O162 1s": -0.03, "O202 1s": -0.04, "O189 1s": 0.02, "O154 1s": 0.03, "Si142 2p": -0.03, "O176 1s": 0.03, "O160 1s": 0.02}}], "agreement_of_the_functionals_on_the_changes": {"margin": 0.1, "all methods": {"on_each_atom's_sign": {"agree": 2, "disagree": 0}, "on_each_pair's_order": {"agree": 1, "disagree": 0}}, "r²SCAN against HSE06": {"on_each_atom's_sign": {"agree": 2, "disagree": 0}, "on_each_pair's_order": {"agree": 1, "disagree": 0}, "mean_difference": -0.01, "mean_absolute_difference_as_percent_of_the_mean_size": 1.7, "mean_absolute_difference_in_changes_between_atoms_as_percent_of_their_mean_size": 0.0}, "PBEsol against HSE06": {"on_each_atom's_sign": {"agree": 2, "disagree": 0}, "on_each_pair's_order": {"agree": 1, "disagree": 0}, "mean_difference": -0.05, "mean_absolute_difference_as_percent_of_the_mean_size": 8.5, "mean_absolute_difference_in_changes_between_atoms_as_percent_of_their_mean_size": 9.7}}, "median minutes for one hole on 32 CPUs, with each functional starting from the last one's orbitals": {"PBEsol": 2.3, "r²SCAN": 3.2, "HSE06": 11.5}, "run_times": ["single points of the ground state in VASP, in PBEsol, then r²SCAN, then HSE06, 2 runs (208 atoms): 1,211 to 1,495 s each on 32 vCPUs (AMD EPYC).", "single points with a core hole in VASP, in PBEsol, then r²SCAN, then HSE06, 12 runs (208 atoms): 687 to 1,326 s each on 32 vCPUs (AMD EPYC, Intel Xeon)."]}